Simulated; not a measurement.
{"formula": "La2NiPt3Zn4", "space_group": "P-4m2", "property": "relaxed structure and formation energy", "method": {"name": "r²SCAN", "program": "our DFT code", "known_error": "On alloys and other crystals with few anions or none in our tests, it missed measured formation enthalpies by 0.05 eV per atom and volumes by 1.5% on average. Its competing phases and elements may have used any of our builds. Put on one zero, their energies agreed within 0.13 meV per atom in nine of ten, but about one magnetic run in fifty ended in another state."}, "notes": ["A learned potential took the relaxation's first steps, and DFT finished it. No distortion of lower symmetry was looked for, except any that an order of spins or orbitals brings, so the crystal may be unstable against one.", "The values with spin–orbit coupling rest on a further run, with no atom moved. All the others leave it out. In our tests on six compounds, our DFT code and VASP differed by 0.01 eV per atom on average in the coupling's effect on the formation energy.", "The hull is built from a list of measured and predicted phases of these elements, in the same method. Most of those were relaxed by a learned potential and then loosely by DFT, which in a few left the potential's cell as it was.", "In our tests the cohesive energies of 22 transition metals missed by 0.4 eV per atom on average, and a compound carries its elements' errors in proportion.", "The states at the Fermi level are averaged over about 0.1 eV.", "A label such as Pt1 counts that element's sites, in the structure's order.", "Our list of phases has no other structure of this formula, so none was compared."], "values": {"formation_energy_eV_per_atom": -0.749, "energy_above_hull_meV_per_atom": 55, "cohesive_energy_eV_per_atom": 4.29, "band_gap_eV": 0.0, "states_at_fermi_level_per_eV_per_atom": 0.42, "unenhanced_sommerfeld_coefficient_mJ_per_K2_per_mol_of_atoms": 1.0, "density_g_per_cm3": 10.49, "volume_Å3_per_atom": 18.74, "magnetic_order": "none", "formation_energy_with_spin_orbit_eV_per_atom": -0.732, "band_gap_with_spin_orbit_eV": 0.0, "states_at_fermi_level_with_spin_orbit_per_eV_per_atom": 0.44, "dimensions_of_bonding": 3, "is_polar": false, "nearest_neighbours_Å": {"Ni–Zn": 2.47, "Pt–Zn": 2.47, "La–Pt": 3.2}, "neighbours": {"La": "6 Pt (4 at 3.20 and 2 at 3.35 Å), 8 Zn (4 at 3.21 and 4 at 3.48 Å) and 2 Ni at 3.35 Å", "Ni": "4 Zn at 2.47 Å, 4 Pt at 2.94 Å and 4 La at 3.35 Å [distorted cuboctahedron]", "Pt1": "4 Zn at 2.47 Å, 4 Ni at 2.94 Å and 4 La at 3.35 Å [distorted cuboctahedron]", "Pt2": "5 Zn (1 at 2.55 and 4 at 2.58 Å) and 4 La at 3.20 Å", "Zn1 and Zn2": "4 Pt at 2.58 Å, 4 Zn at 2.94 Å and 4 La at 3.48 Å [distorted cuboctahedron]", "Zn3": "2 Ni at 2.47 Å, 3 Pt (2 at 2.47 and 1 at 2.55 Å) and 4 La at 3.21 Å"}, "lowest_mixture_of_other_formulas": [{"formula": "La3Pt4Zn4", "space_group": "Immm", "share_of_atoms": 0.55, "formation_energy_eV_per_atom": -0.963, "structure_is_from": "the Materials Project"}, {"formula": "LaPt2Zn2", "space_group": "I4/mmm", "share_of_atoms": 0.25, "formation_energy_eV_per_atom": -0.898, "structure_is_from": "OQMD"}, {"formula": "NiZn", "space_group": "P4/mmm", "share_of_atoms": 0.2, "formation_energy_eV_per_atom": -0.254, "structure_is_from": "the Materials Project"}], "energy_above_that_mixture_meV_per_atom": 55}, "structure": {"cell": {"a": 4.158, "c": 10.838}, "sites": [["La", "2g", 0, 0.5, 0.2426], ["Ni", "1a", 0, 0, 0], ["Pt", "1b", 0.5, 0.5, 0], ["Pt", "2g", 0, 0.5, 0.6416], ["Zn", "1c", 0.5, 0.5, 0.5], ["Zn", "1d", 0, 0, 0.5], ["Zn", "2g", 0, 0.5, 0.8765]], "relaxed_in": "r²SCAN", "before_relaxation": {"source": "a calculated one from the Alexandria database", "space_group": "P-4m2", "cell": {"a": 4.215, "c": 10.85}, "sites": [["La", "2g", 0, 0.5, 0.2419], ["Ni", "1a", 0, 0, 0], ["Pt", "1b", 0.5, 0.5, 0], ["Pt", "2g", 0, 0.5, 0.6424], ["Zn", "1c", 0.5, 0.5, 0.5], ["Zn", "1d", 0, 0, 0.5], ["Zn", "2g", 0, 0.5, 0.8765]]}}, "notes_on_the_results": {"notes": ["The formation energy is relative to double hcp La, ferromagnetic fcc Ni, fcc Pt and hcp Zn.", "No lower state came from starting with parallel or opposed spins. The first, coarse run had moments, which died in the relaxation."]}, "run_times": {"relaxation_and_ground_state": ["The learned potential PET-OMat, first guess at the structure, which DFT may not use (10 atoms): 7 s on 4 vCPUs (AMD EPYC).", "Our DFT code, r²SCAN single point, 8 runs (10 atoms): from 9 s (196 k-points, light settings) to 30 s (196 k-points, spin-polarised, light settings) on 4 vCPUs, summing to 2.5 min.", "Our DFT code, r²SCAN single point, 3 runs (20 atoms, spin-polarised, light settings): from 13 s (98 k-points) to 34 s (128 k-points) on 16 vCPUs, summing to 69 s.", "Our DFT code, r²SCAN relaxation, 2 runs (10 atoms, 196 k-points, spin-polarised, 6 steps): 17 to 19 s each on 16 vCPUs (AMD EPYC).", "Our DFT code, r²SCAN single point with band energies (10 atoms, 256 k-points, bands at 126 k-points): 13 s on 16 vCPUs (AMD EPYC).", "Our DFT code, r²SCAN single point with density of states (10 atoms, 147 k-points, 1,176-point k-mesh for the density of states): 29 s on 4 vCPUs (Intel Xeon).", "Our DFT code, r²SCAN+SOC single point with density of states (10 atoms, 147 k-points, 1,176-point k-mesh for the density of states): 32 s on 16 vCPUs (AMD EPYC).", "Together these used 53 vCPU-minutes."]}}